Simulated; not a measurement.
{"formula": "KIn4", "space_group": "I4/mmm", "property": "orbital make-up of the electronic states", "method": {"name": "r²SCAN, with Löwdin's projections of the states", "program": "our DFT code", "known_error": "In our tests on 61 crystals, our DFT code and VASP agreed within 0.05 eV on a centre and 1 point on a share nine times in ten, but another choice of orbitals often changes a share by 10 to 60% of itself, and typically moves a centre by 0.1 eV, or by 0.3 for an early metal's d and 0.7 for a metal's p."}, "notes": ["Our DFT code projects the states on free atoms' orbitals, made orthogonal by Löwdin's method, and our own script averages over energy, so counts and shares are approximate.", "A shell's centre is the mean energy of the middle 80% of its filled states, over all its element's atoms, and its marks are the means around their 10% and 90% points. Its count includes its share of the bonds, so a formally empty shell has one too.", "Energies are from the Fermi level, and states are counted down to −17 eV. A shell may have gaps between its marks, so its centre is a mean and needn't be a level. Weight in a distant band can pull a mark far out, and the centre too.", "Densities of states are of both spins, and are converged to about 5%, except beside narrow peaks and in dips. Those at the Fermi level are averaged over about 0.1 eV, so beside a steep edge they take in its tail.", "The empty d shell of K isn't projected on, though those of Ca, Sr and Ba are. So the other atoms' figures take in part of that weight, and can read up to about a fifth higher than they would beside one of those three.", "The rest of the states lies in shells that aren't named, such as most elements' outer s, or in no orbital, as between the atoms. Most metals' empty p shells aren't projected on, so their neighbours' counts and shares take in part of that weight.", "These states are calculated without spin–orbit coupling, which would split In 5p."], "structure": {"cell": {"a": 4.846, "c": 12.755}, "sites": [["K", "2a", 0, 0, 0], ["In", "4d", 0, 0.5, 0.25], ["In", "4e", 0, 0, 0.3879]], "relaxed_in": "r²SCAN", "starting_structure": "a calculated one from the Materials Project"}, "values": {"filled_shells": {"K 3p": {"electrons_per_atom": 6.0, "centre_eV": -15.0, "lower_mark_eV": -15.1, "upper_mark_eV": -14.9}, "In 5s": {"electrons_per_atom": 1.1, "centre_eV": -5.42, "lower_mark_eV": -8.3, "upper_mark_eV": -2.1}, "In 5p": {"electrons_per_atom": 2.1, "centre_eV": -2.68, "lower_mark_eV": -7.0, "upper_mark_eV": -0.5}}, "states_at_the_fermi_level_per_eV_per_atom": 0.24, "mean_states_per_eV_per_atom_in_ranges_from_the_fermi_level": {"−1.5 to 0 eV": 0.48, "−0.3 to 0 eV": 0.32, "0 to 0.3 eV": 0.25, "0 to 1.5 eV": 0.31}, "shares_at_the_fermi_level_percent": {"In 5p": 82, "In 5s": 14, "the rest": 3}, "states_at_the_fermi_level_per_eV_per_atom_of_its_element": {"In 5s": 0.043, "In 5p": 0.25}}, "ground_state": {"method": "r²SCAN", "program": "our DFT code", "energy_above_hull_meV_per_atom": 0, "magnetic_order": "none"}, "notes_on_the_results": {"notes": ["Within 1.5 eV of the Fermi level the density of states, per eV and atom and averaged over about 0.1 eV, is highest (0.60) at −1.25 eV. It stays above half of that from −1.93 to −0.12 eV. Within 1.5 eV of the Fermi level it is lowest (0.17) at +0.75 eV."]}, "run_times": {"this_property": ["Our DFT code, r²SCAN single point with density of states (5 atoms, 8×8×8 k-mesh, 15×15×15 k-mesh for the density of states): 7 s on 16 vCPUs (AMD EPYC)."]}}